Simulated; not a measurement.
{"formula": "MnPtTe4", "space_group": "C2/m", "property": "Bader charges", "method": {"name": "r²SCAN+rVV10, with Bader's analysis of the density", "program": "our DFT code", "known_error": "In our tests on over 100 crystals, our DFT code's and VASP's mean charges of an element differed by 0.01 e in the median, and by about 0.3 e at most, in perchlorates, where our DFT code's match a calculation with all the electrons."}, "notes": ["Sites are numbered by element in the order of the structure's list, and are given only where an element's atoms differ by 0.05 e or more.", "A Bader charge is not an oxidation state: in a salt it's usually smaller, and in an alloy it also counts how the atoms share the space.", "Our own script averages the atoms' charges, and gives any maximum of the density on a bond between two like atoms of a non-metal or metalloid to those atoms.", "Electrons between the atoms, as in an electride, count as an atom's unless the density has a maximum there.", "The values leave out spin–orbit coupling.", "The remaining notes are on the crystal's structure and ground state.", "r²SCAN+rVV10 can give a metal moments that are too large, or that the real one lacks, and can choose the wrong order."], "structure": {"cell": {"a": 12.946, "b": 3.988, "c": 6.974, "beta": 120.98}, "sites": [["Mn", "2a", 0, 0, 0], ["Pt", "2d", 0, 0.5, 0.5], ["Te", "4i", 0.1261, 0, 0.7844], ["Te", "4i", 0.369, 0, 0.7044]], "relaxed_in": "r²SCAN+rVV10", "starting_structure": "a calculated one from the Alexandria database"}, "values": {"mean_charges_e": {"Mn": 0.85, "Pt": -0.41, "Te": -0.11}, "charges_of_unlike_sites_e": {"Te1": -0.01, "Te2": -0.21}, "mean_basin_volumes_Å3": {"Mn": 12.8, "Pt": 20.8, "Te": 30.2}}, "ground_state": {"method": "r²SCAN+rVV10", "program": "our DFT code", "energy_above_hull_meV_per_atom": 25, "magnetic_order": "antiferromagnetic"}, "run_times": {"this_property": ["Our DFT code, r²SCAN+rVV10 single point with Bader charges (12 atoms, 320 k-points, spin-polarised): 56 s on 16 vCPUs (AMD EPYC)."]}}